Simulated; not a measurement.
{"formula": "LaFeO2(O2)", "space_group": "P-1", "property": "orbital make-up of the electronic states", "method": {"name": "r²SCAN+U (U = 2.5 eV on Fe), with Löwdin's projections of the states", "program": "our DFT code", "known_error": "In our tests on eleven compounds of Cr to Ni, VASP's U, which acts on other orbitals than our DFT code's, gave the d states 1 to 9 points more of the valence edge, in one made the lowest empty state another band's, and moved the d states' centre up by up to 0.4 eV and the anion's p down by up to 0.6 in the five where those were compared, while another choice of orbitals often changes a share by 10 to 60% of itself."}, "notes": ["Our DFT code projects the states on free atoms' orbitals, made orthogonal by Löwdin's method, and our own script averages over energy, so counts and shares are approximate.", "A shell's centre is the mean energy of the middle 80% of its filled states, over all its element's atoms, and its marks are the means around their 10% and 90% points. Its count includes its share of the bonds, so a formally empty shell has one too.", "What a shell has below the lowest energy that is counted, as in the 2s bands of N, O and F, is left out, so its count can be short.", "Energies are from the valence-band top, and states are counted down to −12 eV. A shell may have gaps between its marks, so its centre is a mean and needn't be a level. Weight in a distant band can pull a mark far out, and the centre too.", "The U lowers the filled states of the shell that it acts on and raises the empty ones, so these figures depend on its size.", "The shares of the highest filled and the lowest empty state are means over any states that are degenerate with them. Those within 0.3 eV can differ, since a flatter band nearby can outweigh that state.", "The rest of the states lies in shells that aren't named, such as most elements' outer s, or in no orbital, as between the atoms. Most metals' empty p shells aren't projected on, so their neighbours' counts and shares take in part of that weight.", "The d shell of La is wide enough to take in part of the neighbours' states, so its weight in the filled states can be too high.", "The f shell of La is empty in the free atom, so its count is mixed in from other states, and its weight in the filled states depends much on the projection.", "The remaining notes are on the crystal's structure and ground state.", "In our tests on oxides, the gap in r²SCAN with a U missed measured ones by 0.5 eV on average, and was about as often too wide as too narrow.", "r²SCAN+U can choose the wrong magnetic order, or give one to a crystal that really has none."], "caution": "The crystal's structure or ground state is in some doubt; see the notes after the results.", "structure": {"cell": {"a": 3.875, "b": 4.012, "c": 5.809, "alpha": 73.46, "beta": 76.09, "gamma": 65.32}, "sites": [["La", "1a", 0, 0, 0], ["Fe", "1h", 0.5, 0.5, 0.5], ["O", "2i", 0.0115, 0.1627, 0.5276], ["O", "2i", 0.3793, 0.3915, 0.8301]], "relaxed_in": "r²SCAN+U (U = 2.5 eV on Fe)", "starting_structure": "a calculated one from the Alexandria database"}, "values": {"filled_shells": {"La 5d": {"electrons_per_atom": 1.1, "centre_eV": -2.85, "lower_mark_eV": -5.4, "upper_mark_eV": -1.0}, "La 4f": {"electrons_per_atom": 0.2, "centre_eV": -1.7, "lower_mark_eV": -3.9, "upper_mark_eV": -0.5}, "Fe 3d": {"electrons_per_atom": 6.0, "centre_eV": -3.39, "lower_mark_eV": -5.9, "upper_mark_eV": -0.7}, "O 2p": {"electrons_per_atom": 4.6, "centre_eV": -2.89, "lower_mark_eV": -6.2, "upper_mark_eV": -0.6}}, "shares_within_0.3_eV_of_the_valence_band_top_percent": {"O 2p": 82, "Fe 3d": 13, "La 4f": 2, "La 5d": 1, "the rest": 2}, "shares_within_0.3_eV_of_the_conduction_band_bottom_percent": {"Fe 3d": 47, "O 2p": 40, "La 5d": 5, "La 4f": 2, "the rest": 6}, "shares_of_the_highest_filled_state_percent": {"O 2p": 86, "Fe 3d": 8, "La 4f": 3, "the rest": 2}, "shares_of_the_lowest_empty_state_percent": {"Fe 3d": 48, "O 2p": 37, "La 5d": 6, "La 4f": 1, "the rest": 8}}, "ground_state": {"method": "r²SCAN+U", "program": "our DFT code", "energy_above_hull_meV_per_atom": 234, "magnetic_order": "antiferromagnetic"}, "notes_on_the_results": {"notes": ["The remaining notes are on the crystal's structure and ground state.", "Started from a learned potential's guess instead, DFT relaxes the crystal into another form, with space group C2/m and 12.84 Å³ per atom, which is 32 meV per atom lower, and which the energy above the hull doesn't count.", "The electrons with a U may settle in several states, and this is the lowest that a search found in this cell."]}, "run_times": {"this_property": ["Our DFT code, r²SCAN+U single point with density of states (12 atoms, 147 k-points, 1,200-point k-mesh for the density of states, spin-polarised): 48 s on 16 vCPUs (AMD EPYC)."]}}